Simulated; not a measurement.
{"material": "amorphous Be₀.₉La₀.₁O₁.₀₅ on GaN", "family": "amorphous insulators on GaN and silicon carbide", "design": {"channel": "GaN", "host": "Be", "guest": "La", "share": 0.1, "nitrogen": 0}, "what": "band alignment of amorphous Be₀.₉La₀.₁O₁.₀₅ on GaN(0001)", "method": "The line-up is the mean of 10 stacks in r²SCAN, and the insulator's edges are the median of 6 vibrating cells in dielectric-dependent PBE0. All were quenched with the learned potential PET-MAD. The channel's edges are HSE06's, with spin–orbit coupling. The code is our DFT code, but for the channel's lattice and spin–orbit shift and the permittivity, which are VASP's. The interfaces are abrupt, with no interlayer. A stack has a gap if r²SCAN gives it over 0.3 eV at its one k-point. The others are averaged in, and the barriers are unsound if they are the majority. The optical permittivity is from r²SCAN in VASP.", "check_against_measurements": {"summary": "Barriers for holes were compared with 18 photoemission values from three groups, mostly of simple oxides on GaN. A change of insulator within one group's values was 0.63 eV off, against 1.03 eV for predicting no change, but among the metal oxides alone it was hardly better than predicting no change. Barriers for electrons failed the same check (1.6 eV off, no better than no change), and oxynitrides, the interface's own dipole and the other properties are unchecked.", "properties": {"barrier for holes": {"bar": "missed, with an error in a change of 0.63 eV, where 0.5 was allowed and predicting no change gives 1.03", "least_change_taken_as_resolved": "0.65 eV"}}, "failed": {"barrier for electrons": "an error in a change of 1.63 eV, against a bar of 0.50 and 1.60 for predicting no change"}}, "known_limit": "Against 12 measured cases on GaN and SiC, ten of this method's conduction edges were within about 0.8 eV, as often high as low. MgO's was about 3 eV too low, and that of an oxide of Al and Ti 1.5 eV too high. So a change in the barrier for electrons between insulators was no better than predicting none.", "caveats": ["By our own rule, a cell is partly crystallised if its cations' strongest Bragg peak is over half a perfect crystal's. Glassy ones have 0.15 to 0.4 of it, and some lie between.", "The hybrid's gaps of these glasses can miss those of real films by about 2 eV either way. Silica's is 9.9 eV against a measured 8.9 (Afanas'ev and Stesmans, 2000), and MgO's barriers on GaN are 2.3 eV for holes and 0.1 for electrons, against a measured 1.2 and 2.8 (Supardan and colleagues, 2019)."], "percent_of_stacks_with_a_gap": 100.0, "channel_gap_ev": 3.154, "values": {"electron_barrier_ev": 2.615, "hole_barrier_ev": 1.739, "insulator_gap_ev": 7.508, "density_g_cm3": 3.215, "optical_permittivity": 2.935}, "standard_errors_of_sampling": {"electron_barrier_ev": 0.144, "hole_barrier_ev": 0.118, "insulator_gap_ev": 0.125, "density_g_cm3": 0.027, "optical_permittivity": 0.023}, "partly_crystallised_but_counted_with_the_rest": {"stacks": "0 of 10", "cells_of_the_glass": "0 of 6"}, "definitions": "The barrier for holes is the channel's valence edge less the insulator's, and that for electrons is the insulator's conduction edge less the channel's. By our own rule, the glass's valence edge passes over one filled level for every 20 anions, which in oxides usually puts it 0.2 to 0.7 eV under the highest, and with nitrogen can put it further. Its conduction edge passes over up to as many empty levels that are spread over fewer than ten atoms.", "run_times": ["r²SCAN and HSE06 on the channel's crystal in our DFT code (4 atoms): 11 s on 16 vCPUs (Intel Xeon).", "melt, quench and vibrations of the glass with PET-MAD, 6 runs (133 atoms): 3,466 to 3,728 s each on 4 vCPUs (AMD EPYC).", "r²SCAN relaxation of the glass in our DFT code, 6 runs (133 atoms): 137 to 280 s each on 16 vCPUs (Intel Xeon).", "levels of the glass in our DFT code, once with HSE06 and twice with dielectric-dependent PBE0, 6 runs (133 atoms): 236 to 399 s each on 16 vCPUs (Intel Xeon).", "melt and quench of the insulator on the channel with PET-MAD, 10 runs (333 atoms): 1,133 to 2,288 s each on 16 vCPUs (AMD EPYC, Intel Xeon).", "r²SCAN relaxation of the stack in our DFT code, 10 runs (423 atoms): 355 to 761 s each on 16 vCPUs (Intel Xeon)."]}